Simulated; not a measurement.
{"formula": "Ca3SbN", "space_group": "Pm-3m", "property": "lattice thermal conductivity", "of": {"temperature_K": 300}, "method": {"name": "the phonons' Boltzmann equation with three-phonon, four-phonon and isotope scattering, and wave-like tunnelling between branches, on forces from r²SCAN", "program": "The DFT code, phono3py 4.13 and FourPhonon 1.3, with our own scripts for the force constants", "known_error": "In our test of r²SCAN near 300 K on 44 crystals that are bonded in three dimensions, it lay typically 13% above single crystals' measured values and 50% above polycrystals', and one in ten was off by a factor of 2."}, "notes": ["The crystal is taken as perfectly ordered, and any mixing of its elements on one kind of site, as in a solid solution, would usually lower the conductivity, and greatly if their masses differ widely.", "The conductivity is a mean over directions, for the perfect lattice as it is at 0 K, whether or not that survives to this temperature.", "The force constants were fitted to the forces in 74 randomly displaced supercells, with Born charges found by perturbation theory with r²SCAN.", "The strongest bonds set the cubic forces' share, which says little of a loosely held atom.", "The carriers' medians are weighted by the heat that each mode carries, and that of the free path needn't be the product of the other two. These medians follow whichever modes still carry the heat, so more scattering can raise them.", "Branches are counted from the lowest at each wavevector.", "The phonons' mesh has 2,197 wavevectors, and a listed mode's share of the heat is that of all its equivalent wavevectors together. The modes nearest Γ also stand for the longer waves that the mesh misses, so their shares, and those of the lowest frequencies, depend on the mesh.", "Tunnelling between branches is in the conductivity, and is left out of the shares of the heat and of the medians.", "The grains' walls are taken to scatter every phonon.", "Wavevectors q are in the reciprocal axes of the conventional cell.", "The values leave out spin–orbit coupling.", "The remaining notes are on the crystal's structure and ground state.", "With spin–orbit coupling a gap in r²SCAN is usually too narrow, so it needn't be nearer the real one than the gap without."], "caution": "The crystal's structure or ground state is in some doubt; see the notes after the results.", "values": {"conductivity_W_per_m_K": 6.6, "isotopically_pure_conductivity_W_per_m_K": 6.7, "conductivity_in_100_nm_grains_W_per_m_K": 4.9, "frequency_below_which_heat_is_carried_in_100_nm_grains_cm-1": {"50%": 117, "90%": 308}, "percent_of_heat_by_the_lowest_three_branches_in_100_nm_grains": 43, "lattice_thermal_diffusivity_mm2_per_s": 4.0, "isochoric_heat_capacity_MJ_per_m3_K": 1.65, "heat_carriers": {"median_free_path_nm": 12, "median_speed_km_per_s": 2.8, "median_lifetime_ps": 6.3, "percent_of_heat_capacity_that_carries_half_the_heat": 4.2}, "frequency_below_which_heat_is_carried_cm-1": {"50%": 82, "90%": 244}, "percent_of_heat_by_frequency_cm-1": {"0 to 50": 27, "50 to 100": 29, "100 to 150": 20, "150 to 200": 9, "200 to 250": 5, "250 to 300": 2, "300 to 350": 2, "350 to 400": 5, "over 400": 1}, "percent_of_heat_by_branch": {"1": 17, "2": 19, "3": 20, "4": 3, "5": 6, "6": 9, "7 to 15": 26}, "modes_that_carry_the_most_heat": [{"branch": 3, "at": "q = (1/13, 1/13, 0)", "equivalent_wavevectors": 12, "frequency_cm-1": 43, "speed_km_per_s": 5.3, "lifetime_ps": 35, "percent_of_heat": 4.9}, {"branch": 3, "at": "q = (1/13, 0, 0)", "equivalent_wavevectors": 6, "frequency_cm-1": 31, "speed_km_per_s": 5.6, "lifetime_ps": 44, "percent_of_heat": 4.0}, {"branch": 2, "at": "q = (1/13, 1/13, 0)", "equivalent_wavevectors": 12, "frequency_cm-1": 28, "speed_km_per_s": 3.6, "lifetime_ps": 48, "percent_of_heat": 3.0}, {"branch": 3, "at": "q = (2/13, 1/13, 0)", "equivalent_wavevectors": 24, "frequency_cm-1": 64, "speed_km_per_s": 4.4, "lifetime_ps": 15, "percent_of_heat": 2.2}, {"branch": 1, "at": "q = (1/13, 0, 0)", "equivalent_wavevectors": 6, "frequency_cm-1": 20, "speed_km_per_s": 3.7, "lifetime_ps": 55, "percent_of_heat": 2.2}, {"branch": 2, "at": "q = (1/13, 0, 0)", "equivalent_wavevectors": 6, "frequency_cm-1": 20, "speed_km_per_s": 3.7, "lifetime_ps": 55, "percent_of_heat": 2.2}, {"branch": 1, "at": "q = (1/13, 1/13, 0)", "equivalent_wavevectors": 12, "frequency_cm-1": 27, "speed_km_per_s": 3.5, "lifetime_ps": 35, "percent_of_heat": 2.1}, {"branch": 3, "at": "q = (1/13, 1/13, 1/13)", "equivalent_wavevectors": 8, "frequency_cm-1": 52, "speed_km_per_s": 5.0, "lifetime_ps": 28, "percent_of_heat": 2.0}], "heat_capacity_weighted_anharmonic_linewidth_percent_of_frequency": 1.7, "cubic_forces_at_classical_thermal_displacements_percent_of_harmonic": 14, "four_phonon_percent_of_heat_carrying_phonons_scattering": 12, "tunnelling_percent_of_conductivity": 5}, "structure": {"cell": {"a": 4.846}, "sites": [["Ca", "3c", 0, 0.5, 0.5], ["Sb", "1a", 0, 0, 0], ["N", "1b", 0.5, 0.5, 0.5]], "relaxed_in": "r²SCAN", "starting_structure": "a calculated one from the Materials Project"}, "ground_state": {"method": "r²SCAN", "program": "dft", "energy_above_hull_meV_per_atom": 0, "magnetic_order": "none"}, "notes_on_the_results": {"notes": ["The conductivity would be 15% higher without four-phonon scattering, and unchanged in the relaxation-time approximation.", "Our own correction for the longest sound waves, which phono3py's mesh samples poorly, gives 8% of the conductivity.", "Tunnelling isn't calculated again for the mean values without four-phonon scattering, with one isotope of each element and in grains, but is held at 0.32 W/(m K).", "By the fitted force constants, the lowest optical mode at Γ is 113 cm⁻¹, with 52% of its kinetic energy on Sb and 46% on Ca; and the lowest mode of the waves that double the cell, at M, is 71 cm⁻¹, with 100% of its kinetic energy on Ca.", "A separate calculation of its harmonic spectrum, by frozen waves, found no imaginary mode at its own wavevectors.", "The remaining notes are on the crystal's structure and ground state.", "Learned potentials relaxed some other structures of this formula and put them higher, and DFT didn't calculate them, so one may still be lower.", "Without spin–orbit coupling, a narrow gap in r²SCAN of a compound of Sb, Te, Hg or Tl can be too wide as well as too narrow."]}, "run_times": {"this_property": ["Drawing of randomly displaced supercells: 1 s on 4 vCPUs (AMD EPYC).", "r²SCAN single point, 68 runs: from 10 s (20 atoms, 2×2×2 k-mesh) to 45 s (30 atoms, 12 k-points) on 4 vCPUs (AMD EPYC), summing to 28 min.", "r²SCAN single point, 10 runs (30 atoms): from 11 s (16 k-points) to 27 s (24 k-points) on 16 vCPUs (AMD EPYC), summing to 2.7 min.", "r²SCAN DFPT permittivity and Born charges with their ground state (5 atoms, 500 k-points, 2,916-point k-mesh for the density and further k-points of its own for the field's response): 1.9 min on 4 vCPUs (Intel Xeon 6975P-C).", "phono3py and FourPhonon, phonon Boltzmann transport with three-phonon scattering and randomly sampled four-phonon processes, after a fit of force constants to given forces (5 atoms, 2,197 three-phonon q-points): 73 s on 16 vCPUs (Intel Xeon).", "Together these used 3.0 vCPU-hours."]}}